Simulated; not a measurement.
{"formula": "Ca2FeGaO5", "space_group": "Pnma", "property": "effective masses", "method": {"name": "r²SCAN+U without spin–orbit coupling or phonons, as the bare bands' conductivity masses, averaged over each edge's carriers at 300 K", "program": "The DFT code and BoltzTraP2 26.3.1"}, "notes": ["A carrier's mass is the harmonic mean over directions.", "The distance to the next band is the least at one k-point, among the states within 0.1 eV of the edge.", "The moments are held in their order, which a real crystal may have lost at 300 K. Another order, even of nearly the same energy, can halve or double a heavy mass.", "Values are capped at 50 mₑ. A heavier mass is only rough, and the interpolation's noise can make it far too light.", "These masses can depend strongly on the U, and with the same U two codes differed by a quarter in one of our tests. Real carriers in such a crystal may hop as small polarons, which are left out.", "Coordinates of k are in the reciprocal axes of the conventional cell.", "The remaining notes are on the crystal's structure and ground state.", "In our tests on oxides, the gap in r²SCAN with a U missed measured ones by 0.5 eV on average, and was about as often too wide as too narrow.", "r²SCAN+U can choose the wrong magnetic order, or give one to a crystal that really has none."], "caution": "Some of these results are doubtful; see the notes after them.", "structure": {"cell": {"a": 5.41, "b": 14.592, "c": 5.62}, "sites": [["Ca", "8d", 0.0225, 0.1087, 0.4745], ["Fe", "4a", 0, 0, 0], ["Ga", "4c", 0.0472, 0.25, 0.932], ["O", "4c", 0.3923, 0.25, 0.8697], ["O", "8d", 0.0331, 0.6427, 0.9227], ["O", "8d", 0.2338, 0.5166, 0.2667]], "relaxed_in": "r²SCAN+U (U = 2.5 eV on Fe)", "starting_structure": "a calculated one from the Materials Project"}, "values": {"electron_mass_mₑ": 23, "electron_masses_by_direction_mₑ": {"along a": 13, "along c": 24, "along b": "over 50"}, "electron_density_of_states_mass_mₑ": 14, "effective_density_of_conduction_states_at_300_K_per_cm3": 1.3e+21, "conduction_bottom_at": "zone-boundary point k = (0.5, 0.5, 0)", "distance_to_the_next_conduction_band_of_its_spin_eV": 0.0, "hole_mass_mₑ": 0.75, "hole_masses_by_direction_mₑ": {"along a": 0.43, "along c": 0.6, "along b": "over 50"}, "hole_density_of_states_mass_mₑ": 2.0, "effective_density_of_valence_states_at_300_K_per_cm3": 6.9e+19, "valence_top_at": "zone-boundary point k = (0, 0.5, 0.5)", "distance_to_the_next_valence_band_of_its_spin_eV": 0.0}, "ground_state": {"method": "r²SCAN+U", "program": "dft", "energy_above_hull_meV_per_atom": 0, "magnetic_order": "antiferromagnetic"}, "notes_on_the_results": {"notes": ["Electrons, whose edge lies at the zone-boundary point k = (0.5, 0.5, 0): 12.9 mₑ along a, 23.7 along c and 120 along b, with a harmonic mean of 23.5. Their density-of-states mass, with all bands and valleys, is 13.8 mₑ. Two bands of one spin meet at the edge.", "Holes, whose edge lies at the zone-boundary point k = (0, 0.5, 0.5): 0.43 mₑ along a, 0.60 along c and 4400 along b, with a harmonic mean of 0.75. Their density-of-states mass, with all bands and valleys, is 1.97 mₑ. Two bands of one spin meet at the edge."], "on_the_method": {"known_error": "We have no test on magnets or on bands as narrow as its electrons', whose masses depend strongly on the functional and the U, and whose real carriers often hop as small polarons."}}, "run_times": {"this_property": ["r²SCAN+U single point with band energies, 6 runs (36 atoms, 100 k-points, spin-polarised): from 50 s (bands at 39 k-points) to 2.3 min (bands at 320 k-points) on 16 vCPUs (AMD EPYC), summing to 9.6 min.", "BoltzTraP2, band interpolation and Boltzmann transport (36 atoms, 18 bands, 547 irreducible k-points): 17 s on 4 vCPUs (Intel Xeon).", "Together these used 2.6 vCPU-hours."]}}